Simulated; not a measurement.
{"formula": "Ba3MnTa4O15", "space_group": "P4/mbm", "property": "magnetic ground state among collinear orders", "method": {"name": "r²SCAN+U (U = 1.7 eV on Mn)", "program": "dft", "known_error": "On oxides and halides with a U in our tests, it told rightly whether a magnet has a net moment or is an antiferromagnet in 158 of 184, missed measured ordered moments by 0.3 μB on average, and gave an order to 10 of 11 that really have none. Its competing phases and elements may have used any of our builds. Put on one zero, their energies agreed within 0.13 meV per atom in nine of ten, but about one magnetic run in fifty ended in another state."}, "notes": ["The moments are spins alone, and a site's is that within a sphere whose radius is about 0.4 of its atom's shortest bond.", "The values with spin–orbit coupling rest on a further run, with no atom moved and the spins started along c. All the others leave it out.", "In our tests on oxides, the gap in r²SCAN with a U missed measured ones by 0.5 eV on average, and was about as often too wide as too narrow."], "caution": "Some of these results are doubtful; see the notes after them.", "structure": {"cell": {"a": 12.502, "c": 3.948}, "sites": [["Ba", "2a", 0, 0, 0], ["Ba", "4g", 0.1599, 0.6599, 0], ["Mn", "2c", 0, 0.5, 0.5], ["Ta", "8j", 0.0736, 0.2184, 0.5], ["O", "2d", 0, 0.5, 0], ["O", "4h", 0.2808, 0.7808, 0.5], ["O", "8i", 0.0763, 0.2081, 0], ["O", "8j", 0.004, 0.6506, 0.5], ["O", "8j", 0.0683, 0.8569, 0.5]], "relaxed_in": "r²SCAN+U (U = 1.7 eV on Mn)", "starting_structure": "a calculated one from the Open Quantum Materials Database"}, "values": {"magnetic_order": "antiferromagnetic", "kind_of_order_is_decided_in_this_method": true, "net_moment_μB_per_formula_unit": 0.0, "site_moments_μB": {"Mn": [2.55, -2.55]}, "with_spin_orbit": {"sizes_of_spin_moments_μB": {"Mn": 2.54}}, "without_it_on_the_same_k_points": {"sizes_of_spin_moments_μB": {"Mn": 2.54}}, "list_of_orders": [{"order": "the ground state's order (spins opposed in all of the Mn–Mn pairs at 3.96 Å and all at 8.84 Å)", "energy_meV_per_magnetic_atom": -24}, {"order": "spins opposed in all of the Mn–Mn pairs at 3.96 Å and half at 8.84 Å", "energy_meV_per_magnetic_atom": -24}, {"order": "spins opposed in all of the Mn–Mn pairs at 3.96 Å and none at 8.84 Å", "energy_meV_per_magnetic_atom": -24}, {"order": "spins opposed in none of the Mn–Mn pairs at 3.96 Å and all at 8.84 Å", "energy_meV_per_magnetic_atom": -0.1}, {"order": "parallel spins", "energy_meV_per_magnetic_atom": 0}]}, "ground_state": {"method": "r²SCAN+U", "program": "dft", "energy_above_hull_meV_per_atom": 24}, "notes_on_the_results": {"notes": ["By their coarse meshes of k-points, the list's energies can be several meV off.", "Spins are opposed in all of the Mn–Mn pairs at 3.95 Å. The pairs that O bridges at over 140° are Mn–O–Mn at 3.95 Å (180°), all opposed.", "This is the lowest state found from seven collinear starts. The list's distances and energies, per Mn, are from rougher runs with fewer k-points, on the structure relaxed from parallel spins. With the two compared states relaxed and with the full k-points, this state lies 36 meV per Mn below parallel spins. The list leaves out further states, from −0.1 up. In the list, the states at −0.1 and 0 are metals."]}}